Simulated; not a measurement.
{"formula": "K2AgPu2S6", "space_group": "C2/m", "property": "band gap", "method": {"name": "HSE06, without phonons or spin–orbit coupling", "program": "dft", "known_error": "We have no test on such magnets, and in our tests on four magnetic dioxides of actinides HSE06 missed the measured gap by 0.3 eV on average."}, "notes": ["The least direct gap is taken within one spin.", "HSE06's band edges were sought on its k-mesh, at points where the ground state's bands lie at or near their edges, and where its own levels pointed to a narrower gap. So a place that symmetry doesn't fix is usually taken from those bands, and is only rough.", "Spin–orbit coupling, which is left out, splits a partly filled f shell, and may change this gap markedly.", "Coordinates of k are in the reciprocal axes of the conventional cell.", "The remaining notes are on the crystal's structure and ground state.", "A partly filled 5f shell has several states in r²SCAN, and a calculation can end in one that is up to 0.1 eV per atom above the lowest, with another gap and another ranking of the magnetic orders.", "r²SCAN puts the filled 5f levels of plutonium too high and the empty ones too low, so the real gap may be much wider than r²SCAN's.", "r²SCAN+rVV10 can choose the wrong magnetic order, or give one to a crystal that really has none."], "caution": "The crystal's structure or ground state is in some doubt; see the notes after the results.", "values": {"band_gap_eV": 0.72, "gap_type": "indirect", "valence_top_at": "Γ", "conduction_bottom_at": "near k = (0.58, 0, −0.62)", "least_direct_gap_eV": 0.78, "least_direct_gap_at": "Γ", "band_gap_with_spin_orbit_eV": null}, "structure": {"cell": {"a": 6.622, "b": 12.192, "c": 7.72, "beta": 105.96}, "sites": [["K", "4g", 0, 0.1563, 0], ["Ag", "2c", 0, 0, 0.5], ["Pu", "4h", 0, 0.336, 0.5], ["S", "4i", 0.2632, 0, 0.3128], ["S", "8j", 0.2362, 0.1791, 0.7017]], "relaxed_in": "r²SCAN+rVV10", "starting_structure": "a calculated one from the Alexandria database"}, "ground_state": {"method": "r²SCAN+rVV10", "program": "dft", "energy_above_hull_meV_per_atom": 115, "band_gap_eV": 0.14, "band_gap_with_spin_orbit_eV": 0.13, "magnetic_order": "ferromagnetic", "kind_of_order_is_decided_in_this_method": false}, "notes_on_the_results": {"notes": ["Both edges belong to the majority spin.", "HSE06 with spin–orbit coupling isn't set up here for magnets. The change that the coupling makes in r²SCAN+rVV10 would leave a gap of 0.70 eV, but what it does to this partly filled shell there needn't hold in HSE06.", "The remaining notes are on the crystal's structure and ground state.", "The ground state's moments on plutonium are the spins alone, without the orbital moments that spin–orbit coupling brings. The real moments on plutonium, and their order, may be quite different, or they may vanish.", "The magnetic order is undecided, since the lowest states are too close to rank with confidence.", "A run with spin–orbit coupling can settle in several states, so it was started both afresh and from the saved density of a run without the coupling. The start from the density gives the values with the coupling, since it ended 71 meV per Pu atom below the fresh start, which had no gap, or one under 0.05 eV. These starts can't rule out a still lower state. Each run that read the density was on the DFT code, and its time includes a repeat of the run that saved it."]}, "run_times": {"this_property": ["HSE06 single point with band energies, 3 runs (11 atoms, 30 k-points, spin-polarised): from 6.5 min (bands at 5 k-points) to 15 min (bands at 9 k-points) on 16 vCPUs (Intel Xeon), summing to 31 min.", "PBEsol+U single point, 2 runs (11 atoms, 12 k-points, spin-polarised): 20 s to 2.4 min each on 4 vCPUs (Intel Xeon).", "PBEsol+U search for the lowest filling of the orbitals (11 atoms, 12 k-points, spin-polarised, light settings): 3.0 min on 4 vCPUs (Intel Xeon).", "Together these used 8.7 vCPU-hours."]}}